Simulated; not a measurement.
{"series": "Capture at the levels of Be_C in diamond", "what_changes": "the charge", "about": "These values are gathered from the members' own records, and the series may have further members that aren't given here. A pair of members is compared in the methods that have both. The methods disagree on it if two put it in opposite orders, each by more than any stated margin, and it's otherwise too close to tell if one is within that margin. Signs are counted likewise. A percentage is null where the mean size is within the margin. Agreement between methods doesn't show that they're right.", "quantities": [{"quantity": "the level above the valence band, in eV", "methods_and_checks": ["DFT, in supercells of 120 to 224 sites, with the screened hybrid HSE06, r²SCAN with 1/ε∞ of exact exchange (DD-r²SCAN), the middle-range hybrid HISS and plain r²SCAN. Each has its own band edges and its own curves, along the line between the two charges' minima. A small v is a vacancy. HSE06's levels passed their lab check, missing 55 measured ones, mostly in Si, Ge and GaN, by 0.13 eV on average (10% of the gap), while HISS's and r²SCAN's failed it. HSE06's differences within a host missed by 0.14 eV, nearly their own mean size, its only three in oxides were about 0.4 eV too shallow, and no gate oxide or silicon nitride was checked."], "members": [{"member": "(+1/0)", "note": "Its own record has further notes. It's outside the gap in r²SCAN.", "HSE06": 0.1, "DD-r²SCAN": 0.22, "HISS": 0.24, "r²SCAN": -0.14}, {"member": "(0/-1)", "note": "Its own record has further notes.", "HSE06": 1.05, "DD-r²SCAN": 1.17, "HISS": 1.25, "r²SCAN": 0.73}, {"member": "(-1/-2)", "HSE06": 2.25, "DD-r²SCAN": 2.38, "HISS": 2.57, "r²SCAN": 1.82}], "agreement": {"margin": 0.03, "all methods": {"on_each_member's_sign": {"agree": 2}, "on_each_pair's_order": {"agree": 3, "disagree": 0}}, "DD-r²SCAN against HSE06": {"on_each_member's_sign": {"agree": 3, "disagree": 0}, "on_each_pair's_order": {"agree": 3, "disagree": 0}, "mean_difference": 0.123, "mean_absolute_difference_as_percent_of_the_mean_size": 10.9, "mean_absolute_difference_in_changes_between_members_as_percent_of_their_mean_size": 0.5}, "HISS against HSE06": {"on_each_member's_sign": {"agree": 3, "disagree": 0}, "on_each_pair's_order": {"agree": 3, "disagree": 0}, "mean_difference": 0.22, "mean_absolute_difference_as_percent_of_the_mean_size": 19.4, "mean_absolute_difference_in_changes_between_members_as_percent_of_their_mean_size": 8.4}, "r²SCAN against HSE06": {"on_each_member's_sign": {"agree": 2}, "on_each_pair's_order": {"agree": 3, "disagree": 0}, "mean_difference": -0.33, "mean_absolute_difference_as_percent_of_the_mean_size": 29.1, "mean_absolute_difference_in_changes_between_members_as_percent_of_their_mean_size": 8.8}}}, {"quantity": "the mean of the two charges' relaxation energies, in eV", "methods_and_checks": ["DFT, in supercells of 120 to 224 sites, with the screened hybrid HSE06, r²SCAN with 1/ε∞ of exact exchange (DD-r²SCAN), the middle-range hybrid HISS and plain r²SCAN. Each has its own band edges and its own curves, along the line between the two charges' minima. A small v is a vacancy. These missed their lab check: 20 in HSE06, mostly in GaN, were too large by 0.17 eV on average (53% of their mean), as an offset and not a factor, though changes within a host were good to 28%."], "members": [{"member": "(+1/0)", "note": "Its own record has further notes.", "HSE06": 0.26, "DD-r²SCAN": 0.27, "HISS": 0.32}, {"member": "(0/-1)", "note": "Its own record has further notes.", "HSE06": 0.25, "DD-r²SCAN": 0.27, "HISS": 0.36, "r²SCAN": 0.16}, {"member": "(-1/-2)", "HSE06": 0.34, "DD-r²SCAN": 0.36, "HISS": 0.41, "r²SCAN": 0.25}], "agreement": {"margin": 0.03, "all methods": {"on_each_member's_sign": {"agree": 3, "disagree": 0}, "on_each_pair's_order": {"agree": 2, "disagree": 0}}, "DD-r²SCAN against HSE06": {"on_each_member's_sign": {"agree": 3, "disagree": 0}, "on_each_pair's_order": {"agree": 2, "disagree": 0}, "mean_difference": 0.0167, "mean_absolute_difference_as_percent_of_the_mean_size": 5.9, "mean_absolute_difference_in_changes_between_members_as_percent_of_their_mean_size": 11.1}, "HISS against HSE06": {"on_each_member's_sign": {"agree": 3, "disagree": 0}, "on_each_pair's_order": {"agree": 2, "disagree": 0}, "mean_difference": 0.08, "mean_absolute_difference_as_percent_of_the_mean_size": 28.2, "mean_absolute_difference_in_changes_between_members_as_percent_of_their_mean_size": 55.6}, "r²SCAN against HSE06": {"on_each_member's_sign": {"agree": 2, "disagree": 0}, "on_each_pair's_order": {"disagree": 0}, "mean_difference": -0.09, "mean_absolute_difference_as_percent_of_the_mean_size": 30.5, "mean_absolute_difference_in_changes_between_members_as_percent_of_their_mean_size": 0.0}}}, {"quantity": "the classical barrier to capturing a hole, in eV, where the level is in the gap and the curves give one under 2.5", "methods_and_checks": ["DFT, in supercells of 120 to 224 sites, with the screened hybrid HSE06, r²SCAN with 1/ε∞ of exact exchange (DD-r²SCAN), the middle-range hybrid HISS and plain r²SCAN. Each has its own band edges and its own curves, along the line between the two charges' minima. A small v is a vacancy. These missed their lab check: half of 16 in HSE06 were 0.12 to 2.3 eV where the measured activation energy is under 0.09, so a high one doesn't show that the real capture is slow."], "members": [{"member": "(+1/0)", "note": "Its own record has further notes.", "HSE06": 0.02, "DD-r²SCAN": 0.0, "HISS": 0.0}, {"member": "(0/-1)", "note": "Its own record has further notes. HSE06's and DD-r²SCAN's rest on an extended curve."}, {"member": "(-1/-2)", "note": "HSE06's is over 2.5."}]}]}